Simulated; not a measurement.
{"formula": "MgRh2IrB", "space_group": "P4/mmm", "property": "plasma frequency and Fermi velocity", "method": {"name": "r²SCAN", "program": "The DFT code and BoltzTraP2 26.3.1", "known_error": "In our tests on 28 metals, its plasma frequencies missed the measured ones by 13% in the median and were mostly too high, most of all in the magnets Fe and FeSn, at 1.7 and 2.6 times the measured."}, "notes": ["BoltzTraP2 interpolated the bands from 1764 irreducible k-points. The sums over the Fermi surface are at 300 K, without spin–orbit coupling. The plasma frequency is Drude's, unscreened. All electrons are taken to have one mean free path λ, which isn't calculated. Correlations that make electrons heavier are left out."], "values": {"plasma_frequency_eV": 4.53, "rms_fermi_velocity_1e5_m_per_s": 4.64, "resistivity_times_mean_free_path_1e-16_ohm_m2": 11.4, "lowest_plasma_frequency_eV": 4.52, "highest_plasma_frequency_eV": 4.53, "resistivity_times_mean_free_path_along_best_axis_1e-16_ohm_m2": 11.4, "resistivity_times_mean_free_path_along_worst_axis_1e-16_ohm_m2": 11.5}, "structure": {"cell": {"a": 4.074, "c": 4.079}, "sites": [["Mg", "1a", 0, 0, 0], ["Rh", "2e", 0, 0.5, 0.5], ["Ir", "1c", 0.5, 0.5, 0], ["B", "1d", 0.5, 0.5, 0.5]], "relaxed_in": "r²SCAN", "starting_structure": "a calculated one from the Alexandria database"}, "ground_state": {"method": "r²SCAN", "program": "dft", "energy_above_hull_meV_per_atom": 76, "magnetic_order": "none"}, "notes_on_the_results": {"notes": ["The plasma frequency is 4.53 eV in the ab plane and 4.52 along c, with a root mean square of 4.53. On their own k-mesh, these sums have 0.49 states per eV and atom at the Fermi level.", "The resistivity times λ is 11.4 × 10⁻¹⁶ Ω m² in the ab plane and 11.5 along c, with a harmonic mean of 11.4."]}, "run_times": {"this_property": ["r²SCAN single point with band energies, 5 runs (5 atoms, 640 k-points): from 11 s to 22 s (both of those: bands at 320 k-points) on 4 vCPUs, summing to 78 s.", "r²SCAN single point with band energies, 2 runs (5 atoms, 640 k-points): 5 s (bands at 693 k-points) and 9 s (bands at 1,764 k-points) on 16 vCPUs.", "BoltzTraP2, band interpolation and Boltzmann transport, 4 runs (5 atoms, 4 bands): from 4 s (115 irreducible k-points) to 22 s (1,764 irreducible k-points) on 4 vCPUs (Intel Xeon), summing to 36 s.", "Together these used 11 vCPU-minutes."]}}